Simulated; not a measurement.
{"formula": "Nb2FeRh9", "space_group": "P4/mmm", "property": "orbital make-up of the electronic states", "method": {"name": "r²SCAN, with Löwdin's projections of the states", "program": "our DFT code", "known_error": "In our tests on 61 crystals, our DFT code and VASP agreed within 0.05 eV on a centre and 1 point on a share nine times in ten, but another choice of orbitals often changes a share by 10 to 60% of itself, and typically moves a centre by 0.1 eV, or by 0.3 for an early metal's d and 0.7 for a metal's p."}, "notes": ["Our DFT code projects the states on free atoms' orbitals, made orthogonal by Löwdin's method, and our own script averages over energy, so counts and shares are approximate.", "A shell's centre is the mean energy of the middle 80% of its filled states, over all its element's atoms, and its marks are the means around their 10% and 90% points. Its count includes its share of the bonds, so a formally empty shell has one too.", "Energies are from the Fermi level, and states are counted down to −12 eV, or −17 for Nb 4d. A shell may have gaps between its marks, so its centre is a mean and needn't be a level. Weight in a distant band can pull a mark far out, and the centre too.", "Densities of states are of both spins, and are converged to about 5%, except beside narrow peaks and in dips. Those at the Fermi level are averaged over about 0.1 eV, so beside a steep edge they take in its tail.", "The rest of the states lies in shells that aren't named, such as most elements' outer s, or in no orbital, as between the atoms. Most metals' empty p shells aren't projected on, so their neighbours' counts and shares take in part of that weight.", "The remaining notes are on the crystal's structure and ground state.", "r²SCAN puts the magnetic metals Cr, Fe and Co too low in energy beside many of their compounds, so one that has been made can seem unstable, most of all where that element is among its competing phases.", "r²SCAN can give a metal moments that are too large, or that the real one lacks, and can choose the wrong order."], "caution": "The crystal's structure or ground state is in some doubt; see the notes after the results.", "values": {"filled_shells": {"Nb 4d": {"electrons_per_atom": 4.0, "centre_eV": -3.23, "lower_mark_eV": -5.4, "upper_mark_eV": -0.8}, "Fe 3d": {"electrons_per_atom": 6.4, "centre_eV": -3.73, "lower_mark_eV": -5.4, "upper_mark_eV": -1.1}, "Rh 4d": {"electrons_per_atom": 8.2, "centre_eV": -2.95, "lower_mark_eV": -5.2, "upper_mark_eV": -0.8}}, "states_at_the_fermi_level_per_eV_per_atom": 0.61, "mean_states_per_eV_per_atom_in_ranges_from_the_fermi_level": {"−1.5 to 0 eV": 1.16, "−0.3 to 0 eV": 0.76, "0 to 0.3 eV": 0.57, "0 to 1.5 eV": 0.75}, "shares_at_the_fermi_level_percent": {"Rh 4d": 73, "Nb 4d": 10, "Fe 3d": 5, "the rest": 13}, "states_at_the_fermi_level_per_eV_per_atom_of_its_element": {"Nb 4d": 0.35, "Fe 3d": 0.35, "Rh 4d": 0.59}}, "structure": {"cell": {"a": 3.845, "c": 11.487}, "sites": [["Nb", "2g", 0, 0, 0.3289], ["Fe", "1a", 0, 0, 0], ["Rh", "1c", 0.5, 0.5, 0], ["Rh", "2e", 0, 0.5, 0.5], ["Rh", "2h", 0.5, 0.5, 0.3324], ["Rh", "4i", 0, 0.5, 0.1635]], "relaxed_in": "r²SCAN", "starting_structure": "a calculated one from the Alexandria database"}, "ground_state": {"method": "r²SCAN", "program": "our DFT code", "energy_above_hull_meV_per_atom": 12, "magnetic_order": "ferromagnetic", "kind_of_order_is_decided_in_this_method": false}, "notes_on_the_results": {"notes": ["Within 1.5 eV of the Fermi level the density of states, per eV and atom and averaged over about 0.1 eV, is highest (1.60) at −1.30 eV. Within 1.5 eV of the Fermi level it is lowest (0.56) at +0.20 eV.", "The remaining notes are on the crystal's structure and ground state.", "The magnetic order is undecided, since the lowest states are too close to rank with confidence."]}, "run_times": {"this_property": ["Our DFT code, r²SCAN single point with density of states (12 atoms, 243 k-points, 1,734-point k-mesh for the density of states, spin-polarised): 46 s on 16 vCPUs (AMD EPYC)."]}}